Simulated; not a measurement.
{"formula": "Ta2Si", "space_group": "Pnma", "property": "Bader charges", "method": {"name": "r²SCAN, with Bader's analysis of the density", "program": "our DFT code", "known_error": "In our tests on over 100 crystals, our DFT code's and VASP's mean charges of an element differed by 0.01 e in the median, and by about 0.3 e at most, in perchlorates, where our DFT code's match a calculation with all the electrons."}, "notes": ["Sites are numbered by element in the order of the structure's list, and are given only where an element's atoms differ by 0.05 e or more.", "A Bader charge is not an oxidation state: in a salt it's usually smaller, and in an alloy it also counts how the atoms share the space.", "Our own script averages the atoms' charges, and gives any maximum of the density on a bond between two like atoms of a non-metal or metalloid to those atoms.", "Electrons between the atoms, as in an electride, count as an atom's unless the density has a maximum there.", "The values leave out spin–orbit coupling."], "caution": "The crystal's structure or ground state is in some doubt; see the notes after the results.", "values": {"mean_charges_e": {"Ta": 0.7, "Si": -1.41}, "charges_of_unlike_sites_e": {"Ta1": 0.86, "Ta2": 0.54}, "mean_basin_volumes_Å3": {"Ta": 15.7, "Si": 17.3}}, "structure": {"cell": {"a": 6.729, "b": 3.488, "c": 8.297}, "sites": [["Ta", "4c", 0.039, 0.25, 0.1689], ["Ta", "4c", 0.1404, 0.25, 0.5628], ["Si", "4c", 0.2528, 0.25, 0.8582]], "relaxed_in": "r²SCAN", "starting_structure": "a calculated one from the Open Quantum Materials Database"}, "ground_state": {"method": "r²SCAN", "program": "our DFT code", "energy_above_hull_meV_per_atom": 29, "magnetic_order": "none"}, "notes_on_the_results": {"notes": ["The remaining notes are on the crystal's structure and ground state.", "The crystal lies 29 meV per atom above another structure of this formula, one from the Materials Project in space group I4/mcm."]}, "run_times": {"this_property": ["Our DFT code, r²SCAN single point with Bader charges (12 atoms, 420 k-points): 66 s on 4 vCPUs (AMD EPYC)."]}}